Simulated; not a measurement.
{"formula": "NiGa4", "space_group": "Im-3m", "property": "plasma frequency and Fermi velocity", "method": {"name": "r²SCAN", "program": "The DFT code and BoltzTraP2 26.3.1", "known_error": "In our tests on 28 metals, its plasma frequencies missed the measured ones by 13% in the median and were mostly too high, most of all in the magnets Fe and FeSn, at 1.7 and 2.6 times the measured."}, "notes": ["BoltzTraP2 interpolated the bands from 550 irreducible k-points. The sums over the Fermi surface are at 300 K, without spin–orbit coupling. The plasma frequency is Drude's, unscreened. All electrons are taken to have one mean free path λ, which isn't calculated. Correlations that make electrons heavier are left out."], "caution": "The crystal's structure or ground state is in some doubt; see the notes after the results.", "structure": {"cell": {"a": 5.526}, "sites": [["Ni", "2a", 0, 0, 0], ["Ga", "8c", 0.25, 0.25, 0.25]], "relaxed_in": "r²SCAN", "starting_structure": "a calculated one from the Alexandria database"}, "values": {"plasma_frequency_eV": 8.27, "rms_fermi_velocity_1e5_m_per_s": 10.1, "resistivity_times_mean_free_path_1e-16_ohm_m2": 7.51}, "ground_state": {"method": "r²SCAN", "program": "dft", "energy_above_hull_meV_per_atom": 119, "magnetic_order": "none"}, "notes_on_the_results": {"notes": ["On their own k-mesh, these sums have 0.43 states per eV and atom at the Fermi level.", "The remaining notes are on the crystal's structure and ground state.", "The crystal's relaxation moved far from the starting structure.", "The crystal's relaxation began in space group I-42m with 5 atoms in the primitive cell, and ended within 0.03 Å of the higher symmetry of space group Im-3m."]}, "run_times": {"this_property": ["r²SCAN single point with band energies, 4 runs (5 atoms, 8×8×8 k-mesh): from 21 s (bands at 94 k-points) to 33 s (bands at 320 k-points) on 4 vCPUs (Intel Xeon), summing to 2.0 min.", "r²SCAN single point with band energies (5 atoms, 8×8×8 k-mesh, bands at 550 k-points): 13 s on 16 vCPUs (Intel Xeon).", "BoltzTraP2, band interpolation and Boltzmann transport, 3 runs (5 atoms, 6 bands): from 8 s (94 irreducible k-points) to 9 s (550 irreducible k-points) on 4 vCPUs (AMD EPYC), summing to 26 s.", "Together these used 13 vCPU-minutes."]}}